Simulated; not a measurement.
{"formula": "NbNiIn", "space_group": "F-43m", "property": "band gap", "method": {"name": "HSE06, without phonons or spin–orbit coupling, but for the values that name the coupling", "program": "dft", "known_error": "In our tests on eight compounds of Cr, Fe, Co or Ni without moments, HSE06's gap was always wider than the measured one, by 0.5 to 2.3 eV, about as much as it lay above plain r²SCAN's."}, "notes": ["The change that spin–orbit coupling makes to the gap is from HSE06 made self-consistent with it."], "caution": "Some of these results are doubtful; see the notes after them.", "values": {"band_gap_eV": 0.1, "gap_type": "direct", "valence_top_at": "X", "conduction_bottom_at": "X", "least_direct_gap_eV": 0.1, "band_gap_with_spin_orbit_eV": 0.0}, "structure": {"cell": {"a": 5.959}, "sites": [["Nb", "4a", 0, 0, 0], ["Ni", "4c", 0.25, 0.25, 0.25], ["In", "4b", 0.5, 0.5, 0.5]], "relaxed_in": "r²SCAN", "starting_structure": "a calculated one from the Alexandria database"}, "ground_state": {"method": "r²SCAN", "program": "dft", "energy_above_hull_meV_per_atom": 52, "band_gap_eV": 0.26, "magnetic_order": "none"}, "notes_on_the_results": {"notes": ["With the coupling, the bands touch or nearly do, so any gap is under 0.05 eV.", "The real crystal may still have a narrow gap."]}, "run_times": {"this_property": ["HSE06 single point with band energies, 4 runs (3 atoms, 7×7×7 k-mesh): from 16 s (bands at 2 k-points) to 20 s (bands at 3 k-points) on 16 vCPUs (AMD EPYC), summing to 69 s.", "r²SCAN+SOC single point with band energies (3 atoms, 6×6×6 k-mesh, with a search for the band edges over many further k-points): 8 s on 4 vCPUs (AMD EPYC).", "HSE06+SOC single point with band energies (3 atoms, 7×7×7 k-mesh, bands at 1 k-point): 89 s on 16 vCPUs (AMD EPYC).", "Together these used 43 vCPU-minutes."]}}